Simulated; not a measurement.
{"formula": "Ti4GeN2S", "space_group": "P-6m2", "property": "band gap", "method": {"name": "HSE06, without phonons or spin–orbit coupling", "program": "dft", "known_error": "In our tests HSE06 closed several narrow gaps, of up to 0.3 eV, and an optical one of 0.75 eV. A zero can also be false where the real crystal has a lower symmetry."}, "notes": ["The calculation keeps the crystal's symmetry, so it could miss a gap that needs orbitals or charges to order, or atoms to pair."], "values": {"band_gap_eV": 0.0}, "structure": {"cell": {"a": 3.125, "c": 11.81}, "sites": [["Ti", "2g", 0, 0, 0.3557], ["Ti", "2h", "1/3", "2/3", 0.1715], ["Ge", "1a", 0, 0, 0], ["N", "2i", "2/3", "1/3", 0.2623], ["S", "1d", "1/3", "2/3", 0.5]], "relaxed_in": "r²SCAN", "starting_structure": "a calculated one from the Open Quantum Materials Database"}, "ground_state": {"method": "r²SCAN", "program": "dft", "energy_above_hull_meV_per_atom": 41, "band_gap_eV": 0.0, "magnetic_order": "none"}, "run_times": {"this_property": ["HSE06 single point with band energies (8 atoms, 243 k-points, bands at 9 k-points): 2.2 min on 16 vCPUs (AMD EPYC).", "HSE06 single point (8 atoms, 243 k-points): 28 s on 16 vCPUs (AMD EPYC).", "Together these used 43 vCPU-minutes."]}}